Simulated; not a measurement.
{"formula": "TiRh6In5", "space_group": "Cmmm", "property": "Bader charges", "method": {"name": "r²SCAN, with Bader's analysis of the density", "program": "our DFT code", "known_error": "In our tests on over 100 crystals, our DFT code's and VASP's mean charges of an element differed by 0.01 e in the median, and by about 0.3 e at most, in perchlorates, where our DFT code's match a calculation with all the electrons."}, "notes": ["Sites are numbered by element in the order of the structure's list, and are given only where an element's atoms differ by 0.05 e or more.", "A Bader charge is not an oxidation state: in a salt it's usually smaller, and in an alloy it also counts how the atoms share the space.", "Our own script averages the atoms' charges, and gives any maximum of the density on a bond between two like atoms of a non-metal or metalloid to those atoms.", "Electrons between the atoms, as in an electride, count as an atom's unless the density has a maximum there."], "values": {"mean_charges_e": {"Ti": 1.54, "Rh": -0.79, "In": 0.63}, "charges_of_unlike_sites_e": {"Rh1": -0.82, "Rh2": -0.77}, "mean_basin_volumes_Å3": {"Ti": 9.7, "Rh": 18.2, "In": 15.0}}, "structure": {"cell": {"a": 4.371, "b": 13.137, "c": 6.751}, "sites": [["Ti", "2a", 0, 0, 0], ["Rh", "4l", 0, 0.5, 0.2396], ["Rh", "8n", 0, 0.1633, 0.2446], ["In", "2d", 0, 0, 0.5], ["In", "4i", 0, 0.3345, 0], ["In", "4j", 0, 0.3341, 0.5]], "relaxed_in": "r²SCAN", "starting_structure": "a calculated one from the Alexandria database"}, "ground_state": {"method": "r²SCAN", "program": "our DFT code", "energy_above_hull_meV_per_atom": 0, "magnetic_order": "none"}, "run_times": {"this_property": ["Our DFT code, r²SCAN single point with Bader charges (12 atoms, 480 k-points): 17 s on 16 vCPUs (AMD EPYC)."]}}